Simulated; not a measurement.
{"formula": "Hf6CoZn2", "space_group": "P-62m", "property": "Bader charges", "method": {"name": "r²SCAN, with Bader's analysis of the density", "program": "our DFT code", "known_error": "In our tests on over 100 crystals, our DFT code's and VASP's mean charges of an element differed by 0.01 e in the median, and by about 0.3 e at most, in perchlorates, where our DFT code's match a calculation with all the electrons."}, "notes": ["A Bader charge is not an oxidation state: in a salt it's usually smaller, and in an alloy it also counts how the atoms share the space.", "Our own script averages the atoms' charges, and gives any maximum of the density on a bond between two like atoms of a non-metal or metalloid to those atoms.", "Electrons between the atoms, as in an electride, count as an atom's unless the density has a maximum there.", "The values leave out spin–orbit coupling.", "The remaining notes are on the crystal's structure and ground state.", "r²SCAN puts the magnetic metals Cr, Fe and Co too low in energy beside many of their compounds, so one that has been made can seem unstable, most of all where that element is among its competing phases."], "caution": "The crystal's structure or ground state is in some doubt; see the notes after the results.", "structure": {"cell": {"a": 7.782, "c": 3.261}, "sites": [["Hf", "3f", 0.3994, 0, 0], ["Hf", "3g", 0.751, 0, 0.5], ["Co", "1a", 0, 0, 0], ["Zn", "2d", "1/3", "2/3", 0.5]], "relaxed_in": "r²SCAN", "starting_structure": "a calculated one from the Alexandria database"}, "values": {"mean_charges_e": {"Hf": 0.82, "Co": -2.12, "Zn": -1.39}, "mean_basin_volumes_Å3": {"Hf": 18.2, "Co": 19.6, "Zn": 21.3}}, "ground_state": {"method": "r²SCAN", "program": "our DFT code", "energy_above_hull_meV_per_atom": 55, "magnetic_order": "ferromagnetic", "kind_of_order_is_decided_in_this_method": false}, "notes_on_the_results": {"notes": ["The remaining notes are on the crystal's structure and ground state.", "The magnetic order is undecided, since a rougher run with opposed spins, which are slight within the atomic spheres, ended near or below parallel spins and wasn't followed up. DFT often gives a metal weak moments that the real one lacks, so this one's may not be real."]}, "run_times": {"this_property": ["Our DFT code, r²SCAN single point with Bader charges (9 atoms, 735 k-points, spin-polarised): 3.2 min on 4 vCPUs (AMD EPYC)."]}}